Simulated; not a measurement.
{"formula": "NaCo2O4", "space_group": "Pmmn", "property": "electric field gradients and quadrupole couplings", "method": {"name": "r²SCAN+U (U = 2.3 eV on Co)", "program": "dft", "known_error": "In our tests on 74 crystals, none a known magnet or with a U, 83 quadrupole couplings lay typically 10% from the measured ones, but small ones can be far off, and in four salts with nearly degenerate d orbitals Fe's Mössbauer splittings were mostly 1.6 to 3 times too large."}, "notes": ["The gradients are for atoms at rest. Vzz is the tensor's principal value of largest size. A coupling is the size of eQVzz/h, for the isotope's tabulated quadrupole moment Q (Stone, IAEA, INDC(NDS)-0833, 2021). A site's number counts its element's sites in the structure's order.", "The gradients are those of the magnetic state, whose order, uneven filling of the orbitals or slight distortion can give a site a gradient or an asymmetry that the structure's symmetry forbids. Where it makes a site's atoms differ, the largest is given. An NQR line leaves out the hyperfine field of that order, which would split it.", "The remaining notes are on the crystal's structure and ground state.", "In our tests on oxides, the gap in r²SCAN with a U missed measured ones by 0.5 eV on average, and was about as often too wide as too narrow.", "r²SCAN+U can choose the wrong magnetic order, or give one to a crystal that really has none."], "caution": "The crystal's structure or ground state is in some doubt; see the notes after the results.", "structure": {"origin_choice": 2, "cell": {"a": 5.625, "b": 11.051, "c": 4.845}, "sites": [["Na", "2a", 0.25, 0.25, 0.1551], ["Na", "2b", 0.25, 0.75, 0.4821], ["Co", "4c", 0, 0, 0], ["Co", "4e", 0.25, 0.0026, 0.5015], ["O", "4e", 0.25, 0.0882, 0.8401], ["O", "4e", 0.25, 0.5857, 0.1667], ["O", "8g", 0.0014, 0.5892, 0.6708]], "relaxed_in": "r²SCAN+U (U = 2.3 eV on Co)", "starting_structure": "a calculated one from the Materials Project"}, "values": {"sites": {"Na1": {"Vzz_1e21_V_per_m2": -1.19, "asymmetry": 0.28, "Vzz_axis": "along b", "isotope": "23Na", "quadrupole_coupling_size_MHz": 2.99, "highest_NQR_line_MHz": 1.52}, "Na2": {"Vzz_1e21_V_per_m2": -1.1, "asymmetry": 0.55, "Vzz_axis": "along b", "isotope": "23Na", "quadrupole_coupling_size_MHz": 2.75, "highest_NQR_line_MHz": 1.44}, "Co1": {"Vzz_1e21_V_per_m2": 14.5, "asymmetry": 0.37, "isotope": "59Co", "quadrupole_coupling_size_MHz": 147, "highest_NQR_line_MHz": 31.2}, "Co2": {"Vzz_1e21_V_per_m2": -0.83, "asymmetry": 0.35, "isotope": "59Co", "quadrupole_coupling_size_MHz": 8.44, "highest_NQR_line_MHz": 1.79}, "O1": {"Vzz_1e21_V_per_m2": -3.74, "asymmetry": 0.67, "isotope": "17O", "quadrupole_coupling_size_MHz": 2.31, "highest_NQR_line_MHz": 0.646}, "O2": {"Vzz_1e21_V_per_m2": -3.65, "asymmetry": 0.64, "isotope": "17O", "quadrupole_coupling_size_MHz": 2.26, "highest_NQR_line_MHz": 0.635}, "O3": {"Vzz_1e21_V_per_m2": 3.75, "asymmetry": 0.52, "isotope": "17O", "quadrupole_coupling_size_MHz": 2.32, "highest_NQR_line_MHz": 0.665}}}, "ground_state": {"method": "r²SCAN+U", "program": "dft", "energy_above_hull_meV_per_atom": 0, "magnetic_order": "antiferromagnetic"}, "notes_on_the_results": {"notes": ["The remaining notes are on the crystal's structure and ground state.", "The electrons with a U may settle in several states, and this is the lowest that a search found in this cell."]}, "run_times": {"this_property": ["r²SCAN+U single point with electric field gradients (56 atoms, 72 k-points, spin-polarised): 2.4 min on 16 vCPUs (AMD EPYC)."]}}